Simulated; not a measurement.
{"formula": "VP2O7", "space_group": "Fdd2", "property": "magnetic ordering temperature, exchange couplings and magnons", "method": {"name": "r²SCAN+U (U = 1 eV on V) fit to collinear orders' energies, with a classical Monte Carlo", "program": "The DFT code and UppASD 6.0.2", "known_error": "On oxides and fluorides with a U it was mostly too low, and came within a quarter of the measured ordering temperature for 7 of 9 in our first test but only 1 of 11 in a second, where it gave 0.1 to 2 times the measured one, and it was far too high for a ferromagnetic iodide."}, "notes": ["These values belong to the calculated collinear order, which may well not be the real one, and another order would have others.", "The couplings are from the energies of collinear orders, with the relaxed crystal held. 13 runs were made, in cells of up to 40 atoms. The k-meshes have 18 to 48 points.", "The magnons are from linear spin-wave theory without anisotropy.", "The Curie–Weiss temperature is much rougher than an ordering temperature, and can have the wrong sign where couplings compete.", "A coupling's neighbours are the number of such pairs that an atom of its first site has, on average.", "With the same couplings, quantum spins S would have mean-field and Curie–Weiss temperatures (S + 1)/S times as large as these classical ones.", "With a U the couplings and magnons may still be too strong. Classical spins order too low, which can hide that in the temperature.", "The remaining notes are on the crystal's structure and ground state.", "r²SCAN+U can choose the wrong magnetic order, or give one to a crystal that really has none.", "A U can give moments to a compound with one d electron that really has none, as it does the metal SrVO₃, and VO₂, whose ions really pair."], "caution": "The crystal's structure or ground state is in some doubt; see the notes after the results.", "structure": {"cell": {"a": 15.522, "b": 15.589, "c": 4.246}, "sites": [["V", "8a", 0, 0, 0], ["P", "16b", 0.0448, 0.2055, 0.2258], ["O", "8a", 0, 0, 0.6271], ["O", "16b", 0.029, 0.1222, 0.07], ["O", "16b", 0.0292, 0.2816, 0.9807], ["O", "16b", 0.1201, 0.4721, 0.6254]], "relaxed_in": "r²SCAN+U (U = 1 eV on V)", "starting_structure": "a calculated one from the Open Quantum Materials Database"}, "values": {"neel_temperature_K": 1.9, "mean_field_temperature_K": 2.7, "curie_weiss_temperature_K": -1.8, "model_keeps_the_order": true, "magnon_bandwidth_meV": 1.6, "fastest_magnon_speed_km_per_s": 0.71, "slowest_magnon_speed_km_per_s": 0.37, "mean_spins_with_what_they_induce_μB": {"V": 1.0}, "chief_couplings": [{"pair": "V–V", "distance_Å": 4.25, "neighbours": 2, "spins": "parallel", "J_meV": 0.05}, {"pair": "V–V", "distance_Å": 5.6, "neighbours": 4, "spins": "opposed", "J_meV": -0.14}, {"pair": "V–V", "distance_Å": 6.36, "neighbours": 4, "spins": "opposed", "J_meV": 0.0}, {"pair": "V–V", "distance_Å": 8.05, "neighbours": 4, "spins": "parallel", "J_meV": 0.0}, {"pair": "V–V", "distance_Å": 8.08, "neighbours": 4, "spins": "parallel", "J_meV": 0.0}]}, "measured": ["Measured on VP2O7 (C2/c): Néel temperature 1.93 K (from the ³¹P NMR relaxation rate, on a polycrystal)."], "ground_state": {"method": "r²SCAN+U", "program": "dft", "energy_above_hull_meV_per_atom": 28, "magnetic_order": "antiferromagnetic"}, "notes_on_the_results": {"notes": ["They are fitted to E = −Σ J e·e over pairs of unit vectors, so a positive J favours parallel spins. There are 5 couplings, out to 8.1 Å, which take in those of longer bonds. The fit has no separate term for one bond within that reach. The fit misses the energies by 0.00 meV per spin, where those energies span 0.57 meV per spin.", "All of one atom's couplings add up to: V +0.69 meV. In such a sum each counts as positive where it favours this order. In the model, parallel spins lie 0.57 meV per spin above this order, with the structure held.", "In the model this order is stable against every small turn, so no spiral, canting or other order lies lower.", "The remaining notes are on the crystal's structure and ground state.", "The crystal lies 28 meV per atom above another structure of this formula, one from Alexandria in space group P-1."]}, "run_times": {"this_property": ["r²SCAN+U single point, 2 runs (20 atoms, 48 k-points, spin-polarised): 20 to 24 s each on 4 vCPUs (AMD EPYC).", "r²SCAN+U single point, 11 runs (40 atoms, spin-polarised): from 14 s (18 k-points) to 27 s (24 k-points) on 16 vCPUs (AMD EPYC), summing to 3.9 min.", "UppASD, classical Heisenberg Monte Carlo temperature scan with the model's ground state and spin waves (2 spins and 18 couplings per cell, supercells of some thousands of spins): 20 s on 16 vCPUs (AMD EPYC).", "Together these used 71 vCPU-minutes."]}}